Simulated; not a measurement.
{"formula": "SrAg3Ge2", "space_group": "C2/m", "property": "Bader charges", "method": {"name": "r²SCAN, with Bader's analysis of the density", "program": "our DFT code", "known_error": "In our tests on over 100 crystals, our DFT code's and VASP's mean charges of an element differed by 0.01 e in the median, and by about 0.3 e at most, in perchlorates, where our DFT code's match a calculation with all the electrons."}, "notes": ["Sites are numbered by element in the order of the structure's list, and are given only where an element's atoms differ by 0.05 e or more.", "A Bader charge is not an oxidation state: in a salt it's usually smaller, and in an alloy it also counts how the atoms share the space.", "Our own script averages the atoms' charges, and gives any maximum of the density on a bond between two like atoms of a non-metal or metalloid to those atoms.", "Electrons between the atoms, as in an electride, count as an atom's unless the density has a maximum there."], "structure": {"cell": {"a": 16.424, "b": 4.33, "c": 7.894, "beta": 114.94}, "sites": [["Sr", "4i", 0.1507, 0, 0.0687], ["Ag", "4i", 0.0427, 0, 0.3736], ["Ag", "4i", 0.3158, 0, 0.5559], ["Ag", "4i", 0.404, 0, 0.3153], ["Ge", "4i", 0.1928, 0, 0.692], ["Ge", "4i", 0.4816, 0, 0.835]], "relaxed_in": "r²SCAN", "starting_structure": "a calculated one from the Alexandria database"}, "values": {"mean_charges_e": {"Sr": 1.41, "Ag": -0.17, "Ge": -0.45}, "charges_of_unlike_sites_e": {"Ag1": -0.13, "Ag2": -0.17, "Ag3": -0.21}, "mean_basin_volumes_Å3": {"Sr": 19.8, "Ag": 20.3, "Ge": 23.4}}, "ground_state": {"method": "r²SCAN", "program": "our DFT code", "energy_above_hull_meV_per_atom": 76, "magnetic_order": "none"}, "run_times": {"this_property": ["Our DFT code, r²SCAN single point with Bader charges (12 atoms, 384 k-points): 25 s on 16 vCPUs (AMD EPYC)."]}}